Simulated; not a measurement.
{"formula": "Ni6GaSe2", "space_group": "I4mm", "property": "magnetocrystalline anisotropy and orbital moments", "method": {"name": "r²SCAN with spin–orbit coupling, in the projected form, by second variation, summed by tetrahedra, without the spins' canting", "program": "dft", "known_error": "On 20 ferromagnetic metals in our tests, given their measured structures and orders, it had the measured easy direction for 16 and the anisotropy constant within a factor of two for 10, but another order can reverse its sign. r²SCAN has no unique form for spins that can tilt. On 60 random magnets with small cells, in the DFT code but with smearing, older PAW data and coarser k-meshes, the spin–orbit part in its multicollinear form, which we trust less, differed from the projected form's by a median of 21%, and had the other sign for 6."}, "notes": ["The anisotropy is for 0 K, and includes the dipolar energy. We haven't tested the orbital moments against measurements."], "caution": "The crystal's structure or ground state is in some doubt; see the notes after the results.", "structure": {"cell": {"a": 3.575, "c": 18.427}, "sites": [["Ni", "2a", 0, 0, 0], ["Ni", "2a", 0, 0, 0.2978], ["Ni", "4b", 0, 0.5, 0.0952], ["Ni", "4b", 0, 0.5, 0.404], ["Ga", "2a", 0, 0, 0.4993], ["Se", "2a", 0, 0, 0.1738], ["Se", "2a", 0, 0, 0.8167]], "relaxed_in": "r²SCAN", "starting_structure": "a calculated one, made by putting other elements into a structure from the Materials Project or the Crystallography Open Database and relaxing it with the learned potential PET-OMat"}, "values": {"anisotropy_constant_MJ_per_m3": 0.0073, "anisotropy_energy_meV_per_magnetic_atom": 0.0018, "easy_axis": "[023]", "hard_axis": "[0 1 −0.02]", "direction_is_clear_of_the_k_point_error": false, "orbital_moments_μB": {"spins along [023]": {"Ni1": 0.002, "Ni2": 0.042, "Ni3": 0.011, "Ni4": 0.021}, "spins along a": {"Ni1": 0.003, "Ni2": 0.029, "Ni3": 0.009, "Ni4": 0.014}}}, "ground_state": {"method": "r²SCAN", "program": "dft", "energy_above_hull_meV_per_atom": 51, "magnetic_order": "ferrimagnetic", "kind_of_order_is_decided_in_this_method": false}, "notes_on_the_results": {"notes": ["In the calculated order, spins are parallel out to 2.53 Å, and opposed in half of the Ni2–Ni4 pairs at 2.65 Å and in half of the Ni2–Ni2 pairs at 3.57 Å. An element's sites are numbered as they come in the structure. The real crystal's pattern can be another.", "Spin–orbit coupling is added to the collinear state by second variation. In r²SCAN the spin moments within atomic spheres are Ni1 0.03; Ni2 0.28 and −0.43; Ni3 −0.17; Ni4 0.28 μB.", "The easiest direction comes out as [023]. Spins along a cost 0.0018 meV per magnetic atom more, and along [0 1 −0.02], the hardest, 0.0131. The barrier between the first two is K = 0.007 MJ/m³, to within about 0.043 from the k-points and how they are summed. K is too near its error, so which direction is easier isn't settled. The order has less symmetry than the crystal, and these directions are for one of its domains.", "In meV per magnetic atom, the energy along a less that along [023] is made of +0.0062 from spin–orbit coupling in second variation with smearing, −0.0030 from removing the smearing and −0.0014 from the dipolar fields between the atoms (without a sample's shape). Half the change in each element's spin–orbit energy is Ni +0.0073, Ga +0.0008, Se −0.0023. That splits what two elements cause together equally between them, and would add up to the first part if second order were exact.", "Orbital moments are means over a site's atoms, projected on orthogonalised (Löwdin) atomic orbitals, in second variation, and positive where parallel to the atom's spin.", "The dipolar part is summed over the spin density of the run without spin–orbit coupling. It leaves out each atom's field on itself, taking an atom to be all the points that lie nearest to it. With touching spheres as the atoms, it would be −0.0013 meV per magnetic atom, in place of −0.0014.", "In its projected form, r²SCAN sees the spin density only along the direction that is being tested, so a tilt of the spins away from that direction has no exchange field. Symmetry lets the spins cant when they lie along some of these directions. The projected form leaves out the energy of that canting, which can exceed the whole anisotropy, and reverse its sign.", "The moments in this calculation differ from the ground state's by up to 0.11 μB, so it may be in another electronic state, with another anisotropy.", "The finest k-mesh has 1,800 points. The directions' energies are summed on it by tetrahedra, which have no smearing but converge more slowly with the k-mesh. The density, the spin and orbital moments and the elements' shares have a Gaussian smearing of 0.1 eV. The PAW data and the cutoff, of 528 eV, are the defaults of the DFT code.", "The remaining notes are on the crystal's structure and ground state.", "The magnetic order is undecided, since the lowest states are too close to rank with confidence. DFT often gives a metal weak moments that the real one lacks, so this one's may not be real."]}, "run_times": {"this_property": ["r²SCAN single point (18 atoms, 225 k-points, spin-polarised): 1.7 min on 16 vCPUs (Intel Xeon).", "NumPy and SciPy, dipolar sum over the spin density: 7 s on 16 vCPUs (Intel Xeon).", "r²SCAN single point with force-theorem magnetic anisotropy, continued from the converged state (18 atoms, 225 k-points, 1,800-point k-mesh for the non-self-consistent bands, spin-polarised): 13 min on 16 vCPUs (Intel Xeon).", "Together these used 4.1 vCPU-hours."]}}